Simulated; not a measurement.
{"formula": "RbKAu2Te2", "space_group": "P-3m1", "property": "electric field gradients and quadrupole couplings", "method": {"name": "r²SCAN+rVV10", "program": "dft", "known_error": "These runs use's own PAW data, which differ from the ground state's."}, "notes": ["The gradients are for atoms at rest. Vzz is the tensor's principal value of largest size. A coupling is the size of eQVzz/h, for the isotope's tabulated quadrupole moment Q (Stone, IAEA, INDC(NDS)-0833, 2021).", "Spin–orbit coupling is left out, which can move the gradients at and beside Au and Te. In our tests it moved some heavy elements' by next to nothing, and Bi's in Bi₂Se₃ by over half."], "caution": "Some of these results are doubtful; see the notes after them.", "structure": {"cell": {"a": 4.702, "c": 9.881}, "sites": [["Rb", "1a", 0, 0, 0], ["K", "1b", 0, 0, 0.5], ["Au", "2d", "1/3", "2/3", 0.2609], ["Te", "2d", "1/3", "2/3", 0.7411]], "relaxed_in": "r²SCAN+rVV10", "starting_structure": "a calculated one from the Alexandria database"}, "values": {"sites": {"Rb": {"Vzz_1e21_V_per_m2": -1.8, "asymmetry": 0.0, "isotope": "87Rb", "quadrupole_coupling_size_MHz": 5.8, "highest_NQR_line_MHz": 2.9}, "K": {"Vzz_1e21_V_per_m2": -0.3, "asymmetry": 0.0, "isotope": "39K", "quadrupole_coupling_size_MHz": 0.437, "highest_NQR_line_MHz": 0.218}, "Au": {"Vzz_1e21_V_per_m2": 39.5, "asymmetry": 0.0, "Vzz_axis": "along c", "isotope": "197Au", "quadrupole_coupling_size_MHz": 522, "highest_NQR_line_MHz": 261}, "Te": {"Vzz_1e21_V_per_m2": -39.7, "asymmetry": 0.0}}}, "ground_state": {"method": "r²SCAN+rVV10", "program": "dft", "energy_above_hull_meV_per_atom": 2, "magnetic_order": "none"}, "notes_on_the_results": {"notes": ["By Löwdin's projections in the DFT code, Au's d orbitals hold 9.81 electrons, and dxy + dx²−y² − (dxz + dyz)/2 − dz² is −0.04, with z along the axis of Vzz. These counts move charge from anions to cations, so they compare only between sites with like neighbours, and to about 0.03 electron. A positive imbalance makes Vzz more positive, but uneven p orbitals, which aren't counted, often outweigh it.", "The gradient at Au is less sure than the known error says. Those of linear gold(I) were 11 to 38% too small, and those of square-planar gold(III) up to 1.9 mm/s off, most of all where the measured one is near zero.", "At Rb, K and Te, a coarser mesh of k-points may change the gradient by up to a quarter, or by 0.04 × 10²¹ V/m² where it is small.", "The remaining notes are on the crystal's structure and ground state.", "The ground state's bands, in r²SCAN+rVV10, touch or overlap only slightly, and that functional can close a real gap."]}, "run_times": {"this_property": ["r²SCAN+rVV10 single point with electric field gradients (6 atoms, 2,700 k-points): 1.7 min on 4 vCPUs (Intel Xeon).", "r²SCAN+rVV10 single point with electric field gradients on a coarser k-mesh as a check (6 atoms, 1,125 k-points): 29 s on 4 vCPUs (Intel Xeon).", "r²SCAN+rVV10 single point (6 atoms, 540 k-points): 26 s on 4 vCPUs (Intel Xeon).", "Together these used 10 vCPU-minutes."]}}